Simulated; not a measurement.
{"formula": "C6S4I4", "space_group": "P-1", "property": "orbital make-up of the electronic states", "method": {"name": "r²SCAN+rVV10, with Löwdin's projections of the states", "program": "our DFT code", "known_error": "In our tests on 61 crystals, our DFT code and VASP agreed within 0.05 eV on a centre and 1 point on a share nine times in ten, but another choice of orbitals often changes a share by 10 to 60% of itself, and typically moves a centre by 0.1 eV, or by 0.3 for an early metal's d and 0.7 for a metal's p."}, "notes": ["Our DFT code projects the states on free atoms' orbitals, made orthogonal by Löwdin's method, and our own script averages over energy, so counts and shares are approximate.", "A shell's centre is the mean energy of the middle 80% of its filled states, over all its element's atoms, and its marks are the means around their 10% and 90% points. Its count includes its share of the bonds, so a formally empty shell has one too.", "Energies are from the valence-band top, and states are counted down to −17 eV. A shell may have gaps between its marks, so its centre is a mean and needn't be a level. Weight in a distant band can pull a mark far out, and the centre too.", "The shares of the highest filled and the lowest empty state are means over any states that are degenerate with them. Those within 0.3 eV can differ, since a flatter band nearby can outweigh that state.", "The rest of the states lies in shells that aren't named, such as most elements' outer s, or in no orbital, as between the atoms.", "These states are calculated without spin–orbit coupling, which would split I 5p."], "caution": "The crystal's structure or ground state is in some doubt; see the notes after the results.", "values": {"filled_shells": {"C 2p": {"electrons_per_atom": 3.1, "centre_eV": null, "lower_mark_eV": null, "upper_mark_eV": -2.7}, "S 3p": {"electrons_per_atom": 3.9, "centre_eV": -5.44, "lower_mark_eV": null, "upper_mark_eV": -1.9}, "I 5p": {"electrons_per_atom": 4.9, "centre_eV": -3.75, "lower_mark_eV": -7.0, "upper_mark_eV": -2.4}}, "shares_within_0.3_eV_of_the_valence_band_top_percent": {"S 3p": 57, "C 2p": 34, "I 5p": 7, "the rest": 2}, "shares_within_0.3_eV_of_the_conduction_band_bottom_percent": {"I 5p": 29, "C 2p": 26, "S 3p": 18, "the rest": 26}, "shares_of_the_highest_filled_state_percent": {"S 3p": 57, "C 2p": 34, "I 5p": 8, "the rest": 2}, "shares_of_the_lowest_empty_state_percent": {"C 2p": 30, "I 5p": 27, "S 3p": 17, "the rest": 26}}, "structure": {"cell": {"a": 4.126, "b": 11.56, "c": 14.242, "alpha": 95.36, "beta": 92.31, "gamma": 96.37}, "sites": [["C", "2i", 0.01, 0.0413, 0.4693], ["C", "2i", 0.046, 0.7715, 0.6148], ["C", "2i", 0.0774, 0.1541, 0.3216], ["C", "2i", 0.0993, 0.5398, 0.0288], ["C", "2i", 0.4332, 0.6557, 0.1724], ["C", "2i", 0.455, 0.7274, 0.1035], ["S", "2i", 0.1163, 0.8195, 0.504], ["S", "2i", 0.161, 0.0192, 0.3562], ["S", "2i", 0.2156, 0.5177, 0.1456], ["S", "2i", 0.2619, 0.6756, 0.9943], ["I", "2i", 0.1653, 0.6049, 0.6325], ["I", "2i", 0.1788, 0.1845, 0.1841], ["I", "2i", 0.3027, 0.1043, 0.8872], ["I", "2i", 0.3566, 0.3041, 0.6912]], "relaxed_in": "r²SCAN+rVV10", "starting_structure": "a measured one from the Crystallography Open Database"}, "ground_state": {"method": "r²SCAN+rVV10", "program": "our DFT code", "energy_above_hull_meV_per_atom": 459, "magnetic_order": "none"}, "notes_on_the_results": {"notes": ["Part of C 2p lies far down, among the s bands, which pull its lower mark down to −14.9 eV, and can pull its centre too, which comes out at −7.71 eV, so neither is given as a value.", "Part of S 3p lies far down, among the s bands, which pull its lower mark down to −9.8 eV, so that isn't given as a value.", "The remaining notes are on the crystal's structure and ground state.", "In our tests on crystals of molecules, so narrow a gap in r²SCAN+rVV10 was typically 25 to 40% narrower than HSE06's, which may itself be too narrow."]}, "run_times": {"this_property": ["Our DFT code, r²SCAN+rVV10 single point with density of states (28 atoms, 54 k-points, 280-point k-mesh for the density of states): 2.2 min on 16 vCPUs (Intel Xeon)."]}}